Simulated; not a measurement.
{"formula": "CaIrZnAl", "space_group": "Cmc2_1", "property": "Bader charges", "method": {"name": "r²SCAN, with Bader's analysis of the density", "program": "our DFT code", "known_error": "In our tests on over 100 crystals, our DFT code's and VASP's mean charges of an element differed by 0.01 e in the median, and by about 0.3 e at most, in perchlorates, where our DFT code's match a calculation with all the electrons."}, "notes": ["A Bader charge is not an oxidation state: in a salt it's usually smaller, and in an alloy it also counts how the atoms share the space.", "Our own script averages the atoms' charges, and gives any maximum of the density on a bond between two like atoms of a non-metal or metalloid to those atoms.", "Electrons between the atoms, as in an electride, count as an atom's unless the density has a maximum there.", "The values leave out spin–orbit coupling."], "values": {"mean_charges_e": {"Ca": 1.39, "Ir": -2.77, "Zn": -0.04, "Al": 1.42}, "mean_basin_volumes_Å3": {"Ca": 14.3, "Ir": 33.2, "Zn": 18.8, "Al": 12.4}}, "structure": {"cell": {"a": 4.059, "b": 10.615, "c": 7.301}, "sites": [["Ca", "4a", 0, 0.0548, 0], ["Ir", "4a", 0, 0.2226, 0.491], ["Zn", "4a", 0, 0.3435, 0.1881], ["Al", "4a", 0, 0.3228, 0.8061]], "relaxed_in": "r²SCAN", "starting_structure": "a calculated one from the Open Quantum Materials Database"}, "ground_state": {"method": "r²SCAN", "program": "our DFT code", "energy_above_hull_meV_per_atom": 86, "magnetic_order": "none"}, "run_times": {"this_property": ["Our DFT code, r²SCAN single point with Bader charges (8 atoms, 540 k-points): 52 s on 4 vCPUs (Intel Xeon)."]}}